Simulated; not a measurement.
{"series": "Core levels after adsorption of compounds of Ir on bare Ir(111)", "what_changes": "the ligands", "about": "These values are gathered from the members' own records, and the series may have further members that aren't given here. A pair of members is compared in the methods that have both. The methods disagree on it if two put it in opposite orders, each by more than any stated margin, and it's otherwise too close to tell if one is within that margin. Signs are counted likewise. A percentage is null where the mean size is within the margin. Agreement between methods doesn't show that they're right.", "quantities": [{"quantity": "Ir 4f7/2 binding energy from the Fermi level, in eV", "methods_and_checks": ["Plane-wave PAW DFT in VASP 6.6.1, as the difference of total energies with and without a core hole, corrected on a surface for the hole's periodic images. Each functional takes the same structure, which r²SCAN+rVV10 in our DFT code relaxed, mostly from a learned potential's proposal. Each element's binding energies are tied to one measured line, so the functionals' agreement on their size shows little, and it's their changes between members that test them. The runs have a frozen core, and on our test molecules r²SCAN's 2p shifts of Al, Si, P and S were on average 6 to 7% larger than all-electron PySCF's, by up to 0.6 eV, and some metals' were off by as large a share or more. A small shift whose initial- and final-state parts nearly cancel can be off by a larger one. A member with unlike atoms of an element gives the sort that its note names. Unless the quantity names an element, that atom can be of another element from one member to the next, as the one that binds comes first. Outside metals each face has its own zero, its vacuum level, so a change of binding energy between faces includes that of their potentials, and spectra wouldn't show it as it stands. Members can differ in their site and coverage, and their own records have the known errors."], "members": [{"member": "Ir(MeCp)(chd)", "note": "4f7/2 of Ir in Ir(MeCp)(chd), bonded to 5 C, and to 3 Ir of the surface; its own record has a doubt; its sort is unchecked against measurements", "r²SCAN": 60.88, "RPBE": 60.83, "PBEsol": 60.78}, {"member": "Ir(EtCp)(cod)", "note": "4f7/2 of Ir in Ir(EtCp)(cod), bonded to 5 C, and to 3 Ir of the surface; its own record has a doubt; its sort is unchecked against measurements", "r²SCAN": 60.83, "RPBE": 60.77, "PBEsol": 60.73}, {"member": "Ir(acac)3", "note": "4f7/2 of Ir in Ir(acac)3, bonded to 6 O; its sort is unchecked against measurements", "r²SCAN": 61.76, "RPBE": 61.62, "PBEsol": 61.59}], "agreement": {"margin": 0.1, "all methods": {"on_each_member's_sign": {"agree": 3, "disagree": 0}, "on_each_pair's_order": {"agree": 2, "disagree": 0, "too_close_to_tell": 1}}, "RPBE against r²SCAN": {"on_each_member's_sign": {"agree": 3, "disagree": 0}, "on_each_pair's_order": {"agree": 2, "disagree": 0, "too_close_to_tell": 1}, "mean_difference": -0.0833, "mean_absolute_difference_as_percent_of_the_mean_size": 0.1, "mean_absolute_difference_in_changes_between_members_as_percent_of_their_mean_size": 9.7}, "PBEsol against r²SCAN": {"on_each_member's_sign": {"agree": 3, "disagree": 0}, "on_each_pair's_order": {"agree": 2, "disagree": 0, "too_close_to_tell": 1}, "mean_difference": -0.123, "mean_absolute_difference_as_percent_of_the_mean_size": 0.2, "mean_absolute_difference_in_changes_between_members_as_percent_of_their_mean_size": 7.5}}}, {"quantity": "shift of the named atom's line from the free molecule's, in eV", "methods_and_checks": ["Plane-wave PAW DFT in VASP 6.6.1, as the difference of total energies with and without a core hole, corrected on a surface for the hole's periodic images. Each functional takes the same structure, which r²SCAN+rVV10 in our DFT code relaxed, mostly from a learned potential's proposal. Each element's binding energies are tied to one measured line, so the functionals' agreement on their size shows little, and it's their changes between members that test them. The runs have a frozen core, and on our test molecules r²SCAN's 2p shifts of Al, Si, P and S were on average 6 to 7% larger than all-electron PySCF's, by up to 0.6 eV, and some metals' were off by as large a share or more. A small shift whose initial- and final-state parts nearly cancel can be off by a larger one. A member with unlike atoms of an element gives the sort that its note names. Unless the quantity names an element, that atom can be of another element from one member to the next, as the one that binds comes first. Outside metals each face has its own zero, its vacuum level, so a change of binding energy between faces includes that of their potentials, and spectra wouldn't show it as it stands. Members can differ in their site and coverage, and their own records have the known errors."], "members": [{"member": "Ir(MeCp)(chd)", "note": "4f7/2 of Ir in Ir(MeCp)(chd), bonded to 5 C, and to 3 Ir of the surface; counted from free Ir(MeCp)(chd)'s Ir bonded to 9 C; its own record has a doubt; its sort is unchecked against measurements", "r²SCAN": -0.21, "RPBE": -0.33, "PBEsol": -0.14}, {"member": "Ir(EtCp)(cod)", "note": "4f7/2 of Ir in Ir(EtCp)(cod), bonded to 5 C, and to 3 Ir of the surface; counted from free Ir(EtCp)(cod)'s Ir bonded to 9 C; its own record has a doubt; its sort is unchecked against measurements", "r²SCAN": -0.15, "RPBE": -0.28, "PBEsol": -0.07}, {"member": "Ir(acac)3", "note": "4f7/2 of Ir in Ir(acac)3, bonded to 6 O; counted from free Ir(acac)3's Ir bonded to 6 O; its sort is unchecked against measurements", "r²SCAN": 0.05, "RPBE": -0.09, "PBEsol": 0.11}], "agreement": {"margin": 0.1, "all methods": {"on_each_member's_sign": {"agree": 1, "disagree": 0, "too_close_to_tell": 2}, "on_each_pair's_order": {"agree": 2, "disagree": 0, "too_close_to_tell": 1}}, "RPBE against r²SCAN": {"on_each_member's_sign": {"agree": 2, "disagree": 0, "too_close_to_tell": 1}, "on_each_pair's_order": {"agree": 2, "disagree": 0, "too_close_to_tell": 1}, "mean_difference": -0.13, "mean_absolute_difference_as_percent_of_the_mean_size": 95.1, "mean_absolute_difference_in_changes_between_members_as_percent_of_their_mean_size": 7.7}, "PBEsol against r²SCAN": {"on_each_member's_sign": {"agree": 1, "disagree": 0, "too_close_to_tell": 2}, "on_each_pair's_order": {"agree": 2, "disagree": 0, "too_close_to_tell": 1}, "mean_difference": 0.07, "mean_absolute_difference_as_percent_of_the_mean_size": 51.2, "mean_absolute_difference_in_changes_between_members_as_percent_of_their_mean_size": 7.7}}}, {"quantity": "C 1s binding energy from the Fermi level, in eV", "methods_and_checks": ["Plane-wave PAW DFT in VASP 6.6.1, as the difference of total energies with and without a core hole, corrected on a surface for the hole's periodic images. Each functional takes the same structure, which r²SCAN+rVV10 in our DFT code relaxed, mostly from a learned potential's proposal. Each element's binding energies are tied to one measured line, so the functionals' agreement on their size shows little, and it's their changes between members that test them. The runs have a frozen core, and on our test molecules r²SCAN's 2p shifts of Al, Si, P and S were on average 6 to 7% larger than all-electron PySCF's, by up to 0.6 eV, and some metals' were off by as large a share or more. A small shift whose initial- and final-state parts nearly cancel can be off by a larger one. A member with unlike atoms of an element gives the sort that its note names. Unless the quantity names an element, that atom can be of another element from one member to the next, as the one that binds comes first. Outside metals each face has its own zero, its vacuum level, so a change of binding energy between faces includes that of their potentials, and spectra wouldn't show it as it stands. Members can differ in their site and coverage, and their own records have the known errors."], "members": [{"member": "Ir(MeCp)(chd)", "note": "1s of C in Ir(MeCp)(chd), bonded to H and 2 C, and to Ir of the surface; the mean of 2 at 283.57 and 1 at 284.11 in r²SCAN; its own record has a doubt; its sort is unchecked against measurements", "r²SCAN": 283.75, "RPBE": 283.83, "PBEsol": 283.92}, {"member": "Ir(EtCp)(cod)", "note": "1s of C in Ir(EtCp)(cod), bonded to H and 2 C, and to Ir of the surface; its own record has a doubt; its sort is unchecked against measurements", "r²SCAN": 283.63, "RPBE": 283.7, "PBEsol": 283.8}, {"member": "Ir(acac)3", "note": "1s of C in Ir(acac)3, bonded to O and 2 C, and to Ir of the surface; the mean of 2 at 285.10 and 1 at 285.72 in r²SCAN; its sort is unchecked against measurements", "r²SCAN": 285.31, "RPBE": 285.35, "PBEsol": 285.5}], "agreement": {"margin": 0.1, "all methods": {"on_each_member's_sign": {"agree": 3, "disagree": 0}, "on_each_pair's_order": {"agree": 3, "disagree": 0}}, "RPBE against r²SCAN": {"on_each_member's_sign": {"agree": 3, "disagree": 0}, "on_each_pair's_order": {"agree": 3, "disagree": 0}, "mean_difference": 0.0633, "mean_absolute_difference_as_percent_of_the_mean_size": 0.0, "mean_absolute_difference_in_changes_between_members_as_percent_of_their_mean_size": 2.4}, "PBEsol against r²SCAN": {"on_each_member's_sign": {"agree": 3, "disagree": 0}, "on_each_pair's_order": {"agree": 3, "disagree": 0}, "mean_difference": 0.177, "mean_absolute_difference_as_percent_of_the_mean_size": 0.1, "mean_absolute_difference_in_changes_between_members_as_percent_of_their_mean_size": 1.2}}}, {"quantity": "shift from the substrate's own line, of a surface atom that the species has changed, in eV", "methods_and_checks": ["Plane-wave PAW DFT in VASP 6.6.1, as the difference of total energies with and without a core hole, corrected on a surface for the hole's periodic images. Each functional takes the same structure, which r²SCAN+rVV10 in our DFT code relaxed, mostly from a learned potential's proposal. Each element's binding energies are tied to one measured line, so the functionals' agreement on their size shows little, and it's their changes between members that test them. The runs have a frozen core, and on our test molecules r²SCAN's 2p shifts of Al, Si, P and S were on average 6 to 7% larger than all-electron PySCF's, by up to 0.6 eV, and some metals' were off by as large a share or more. A small shift whose initial- and final-state parts nearly cancel can be off by a larger one. A member with unlike atoms of an element gives the sort that its note names. Unless the quantity names an element, that atom can be of another element from one member to the next, as the one that binds comes first. Outside metals each face has its own zero, its vacuum level, so a change of binding energy between faces includes that of their potentials, and spectra wouldn't show it as it stands. Members can differ in their site and coverage, and their own records have the known errors."], "members": [{"member": "Ir(MeCp)(chd)", "note": "4f7/2 of surface Ir bonded to 9 Ir, and to C of the species; its own record has a doubt; its sort is unchecked against measurements", "r²SCAN": -0.3, "RPBE": -0.29, "PBEsol": -0.29}, {"member": "Ir(EtCp)(cod)", "note": "4f7/2 of surface Ir bonded to 9 Ir, and to C and Ir of the species; its own record has a doubt; its sort is unchecked against measurements", "r²SCAN": -0.3, "RPBE": -0.3, "PBEsol": -0.3}, {"member": "Ir(acac)3", "note": "4f7/2 of surface Ir bonded to 9 Ir, and to O of the species; its sort is unchecked against measurements", "r²SCAN": -0.08, "RPBE": -0.09, "PBEsol": -0.08}], "agreement": {"margin": 0.1, "all methods": {"on_each_member's_sign": {"agree": 2, "disagree": 0, "too_close_to_tell": 1}, "on_each_pair's_order": {"agree": 2, "disagree": 0, "too_close_to_tell": 1}}, "RPBE against r²SCAN": {"on_each_member's_sign": {"agree": 2, "disagree": 0, "too_close_to_tell": 1}, "on_each_pair's_order": {"agree": 2, "disagree": 0, "too_close_to_tell": 1}, "mean_difference": 0.0, "mean_absolute_difference_as_percent_of_the_mean_size": 2.9, "mean_absolute_difference_in_changes_between_members_as_percent_of_their_mean_size": 9.1}, "PBEsol against r²SCAN": {"on_each_member's_sign": {"agree": 2, "disagree": 0, "too_close_to_tell": 1}, "on_each_pair's_order": {"agree": 2, "disagree": 0, "too_close_to_tell": 1}, "mean_difference": 0.00333, "mean_absolute_difference_as_percent_of_the_mean_size": 1.5, "mean_absolute_difference_in_changes_between_members_as_percent_of_their_mean_size": 4.5}}}]}